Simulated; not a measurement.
{"conductor": "Cu (fcc)", "boundary": "Σ5 (310)[001] symmetric tilt boundary", "disorientation_deg": 36.9, "guest": "F", "series": ["The resistance that guests add to the Σ5 (310)[001] symmetric tilt boundary of Cu (fcc)", "The resistance that F adds to conductors' grain boundaries"], "method": "Landauer transmission at zero bias between two semi-infinite perfect crystals, from plane-wave PAW DFT in our DFT code, in r²SCAN, PBEsol and LAK (the meta-GGA of Lebeda, Aschebrock and Kümmel), all on one structure. The junction's potential comes from a slab of 84 atoms, with about 15 Å or more of each crystal, k-points that span 38 Å or more, a Gaussian smearing of 0.1 eV and no search for lower electronic states. The program then solved that slab again with Fermi–Dirac occupations at 300 K, on k-points that it chose for an error of 1% in the resistance (308 inequivalent ones in r²SCAN, where the table of runs counts the first run's). Each crystal's potential comes from a bulk run of its own. The plane waves fade out smoothly around 570 eV in r²SCAN, 510 eV in PBEsol and 570 eV in LAK. The conductance per area, G, is averaged over the electrons' energies at 300 K, with the atoms at rest, and is summed over 584 inequivalent k-points in r²SCAN, which the program refined. With G₁ and G₂ the perfect crystals' ballistic conductances, the specific resistance is 1/G − (1/G₁ + 1/G₂)/2, a formula that takes the arriving electrons' directions to be randomised. 1 fΩ m² is 10⁻¹⁵ Ω m². Those sizes and methods are of the cell with 4.95 guests per nm². The clean boundary has the same cutoffs, in its own repeat.", "structure_found_by": "The clean boundary is flat, ordered and at 0 K. 1,189 trials on interatomic potentials, ranked by the learned potential PET-MAD, proposed its forms. r²SCAN relaxed the best in a periodic bicrystal, whose boundaries are about 12 Å apart, and this is the lowest that ended soundly, or the simplest that ties with it. It was then set between two perfect crystals at r²SCAN's lattice, which were held at the offset of that bicrystal's grains, and r²SCAN relaxed the 17 Å between them again, in a slab with about 7 Å or more of each. At 1.24 guests per nm², a learned potential proposed the guest's sites, r²SCAN relaxed 8 of them, and the lowest sound one was taken. Each denser cell starts from that site in a smaller repeat, with no new search, so it needn't be the lowest form at its coverage, and whether it would form wasn't calculated. Every cell was relaxed as a bicrystal with guests at one of its two boundaries, whose grains could part and slide, and then between perfect crystals as the clean one was. The guests are an ordered array, and not a random one. The dilute guest had no moment over 0.1 μB, so no cell has spin.", "tests": "On 15 ordered grain boundaries in 11 conductors, 25 Å of each crystal in the slab changed the resistance by at most 0.5%. Relaxing a region about 10 Å thicker around each of those boundaries changed its resistance by at most 2%. As a second code, SIESTA with TBtrans repeated 200 of our smaller ordered boundaries in PBEsol, on the same structures and by the same formula. Of those, 95 had a guest, and 183 were drawn at random. It gave no result on 2 more. Our DFT code's whole resistance differed from SIESTA's by a median 1.3%, and by at most 20%. In seven null tests, in which the guest was the host's own atom in a shaken supercell, the resistance came within 1.5% of the clean boundary's, and our margin for a real change is twice that. Without the refined run, what the guests add in the main method moved by a median 0.2% of the clean boundary's resistance, and by at most 3%, in 51 cells of 19 cases. A null test at copper's coherent twin was then 3.6% off, so without that run the margin is 7% at a boundary that reflects under a tenth.", "lab_check": "We found no usable measurement of what a known amount of an impurity adds to a boundary's resistance. On elemental metals' clean boundaries this method missed its lab check, as in earlier studies, since real polycrystals resisted up to several times as much.", "the_dilute_site": {"about": "In r²SCAN, PBEsol and RPBE, on r²SCAN's structures, scaled to each method's lattice, at a fixed length and at 0 K. A negative energy favours the boundary over the guest's lowest site in the bulk. In 20 tests, twice the area moved such an energy by about 0.04 eV on average (3 to 6% of the mean size), and by 0.2 eV at most. The lab check above isn't of these energies.", "sort": "in place of Cu", "distance_from_the_boundary's_plane_A": 0.87, "segregation_energy_eV": {"r²SCAN": -1.1, "PBEsol": -1.02, "RPBE": -0.94}}, "by_coverage": [{"guests_per_nm2": 1.24, "guests'_spacing_along_their_rows_and_between_those_A": [9.1, 8.8], "doubts": ["Some of these results are doubtful; see the notes after them."], "results": {"r²SCAN": {"specific_resistance_fOhm_m2": 0.26, "conductance_per_fOhm_m2": 0.8812, "perfect_crystal's_ballistic_conductance_per_fOhm_m2": 1.14, "percent_of_channels_reflected": 22.9, "program's_estimate_of_the_k_sum's_error_in_the_conductance_percent": 0.6}, "PBEsol": {"specific_resistance_fOhm_m2": 0.256, "conductance_per_fOhm_m2": 0.8868, "perfect_crystal's_ballistic_conductance_per_fOhm_m2": 1.15, "percent_of_channels_reflected": 22.7, "program's_estimate_of_the_k_sum's_error_in_the_conductance_percent": 0.6}, "LAK": {"specific_resistance_fOhm_m2": 0.266, "conductance_per_fOhm_m2": 0.8751, "perfect_crystal's_ballistic_conductance_per_fOhm_m2": 1.14, "percent_of_channels_reflected": 23.3, "program's_estimate_of_the_k_sum's_error_in_the_conductance_percent": 0.6}}, "clean_boundary's_specific_resistance_fOhm_m2": {"r²SCAN": 0.153, "PBEsol": 0.152, "LAK": 0.157}, "added_resistance_fOhm_m2": {"r²SCAN": 0.107, "PBEsol": 0.104, "LAK": 0.109}, "added_as_percent_of_the_clean": {"r²SCAN": 70, "PBEsol": 69, "LAK": 69}, "agreement": "All 3 methods with a value have it raise the resistance, by 69% to 70%.", "in_r²SCAN": {"guest's_neighbours_within_1.25_times_its_shortest_bonds_A": {"Cu": [2.04, 2.11, 2.18, 2.2]}, "widening_over_the_clean_boundary_A": 0.0, "grains'_slide_from_the_start_A": 0.02, "largest_change_in_a_distance_under_3.5_A_from_the_start_A": 0.03, "guest's_Bader_charge_e": -0.77}, "notes_on_the_results": {"doubts": ["In LAK this cell or the clean one lacks the second, refined self-consistent run, so their difference is less sure."]}}, {"guests_per_nm2": 2.47, "guests'_spacing_along_their_rows_and_between_those_A": [6.7, 6.1], "results": {"r²SCAN": {"specific_resistance_fOhm_m2": 0.388, "conductance_per_fOhm_m2": 0.7921, "perfect_crystal's_ballistic_conductance_per_fOhm_m2": 1.14, "percent_of_channels_reflected": 30.8, "program's_estimate_of_the_k_sum's_error_in_the_conductance_percent": 0.4}, "PBEsol": {"specific_resistance_fOhm_m2": 0.377, "conductance_per_fOhm_m2": 0.8006, "perfect_crystal's_ballistic_conductance_per_fOhm_m2": 1.15, "percent_of_channels_reflected": 30.2, "program's_estimate_of_the_k_sum's_error_in_the_conductance_percent": 0.5}, "LAK": {"specific_resistance_fOhm_m2": 0.398, "conductance_per_fOhm_m2": 0.7848, "perfect_crystal's_ballistic_conductance_per_fOhm_m2": 1.14, "percent_of_channels_reflected": 31.2, "program's_estimate_of_the_k_sum's_error_in_the_conductance_percent": 0.5}}, "clean_boundary's_specific_resistance_fOhm_m2": {"r²SCAN": 0.153, "PBEsol": 0.152, "LAK": 0.157}, "added_resistance_fOhm_m2": {"r²SCAN": 0.235, "PBEsol": 0.225, "LAK": 0.24}, "added_as_percent_of_the_clean": {"r²SCAN": 154, "PBEsol": 148, "LAK": 153}, "agreement": "All 3 methods with a value have it raise the resistance, by 148% to 154%.", "in_r²SCAN": {"guest's_neighbours_within_1.25_times_its_shortest_bonds_A": {"Cu": [2.06, 2.12, 2.13, 2.18]}, "widening_over_the_clean_boundary_A": 0.0, "grains'_slide_from_the_start_A": 0.24, "largest_change_in_a_distance_under_3.5_A_from_the_start_A": 0.29, "guest's_Bader_charge_e": -0.77}}, {"guests_per_nm2": 4.95, "guests'_spacing_along_their_rows_and_between_those_A": [3.6, 5.6], "doubts": ["Some of these results are doubtful; see the notes after them."], "results": {"r²SCAN": {"specific_resistance_fOhm_m2": 0.737, "conductance_per_fOhm_m2": 0.6207, "perfect_crystal's_ballistic_conductance_per_fOhm_m2": 1.14, "percent_of_channels_reflected": 45.7, "program's_estimate_of_the_k_sum's_error_in_the_conductance_percent": 0.4}, "PBEsol": {"specific_resistance_fOhm_m2": 0.692, "conductance_per_fOhm_m2": 0.6396, "perfect_crystal's_ballistic_conductance_per_fOhm_m2": 1.15, "percent_of_channels_reflected": 44.2, "program's_estimate_of_the_k_sum's_error_in_the_conductance_percent": 0.4}, "LAK": {"specific_resistance_fOhm_m2": 0.761, "conductance_per_fOhm_m2": 0.6105, "perfect_crystal's_ballistic_conductance_per_fOhm_m2": 1.14, "percent_of_channels_reflected": 46.4, "program's_estimate_of_the_k_sum's_error_in_the_conductance_percent": 0.4}}, "clean_boundary's_specific_resistance_fOhm_m2": {"r²SCAN": 0.153, "PBEsol": 0.152, "LAK": 0.157}, "added_resistance_fOhm_m2": {"r²SCAN": 0.584, "PBEsol": 0.54, "LAK": 0.604}, "added_as_percent_of_the_clean": {"r²SCAN": 381, "PBEsol": 356, "LAK": 384}, "agreement": "All 3 methods with a value have it raise the resistance, by 356% to 384%.", "in_r²SCAN": {"guest's_neighbours_within_1.25_times_its_shortest_bonds_A": {"Cu": [2.1, 2.11, 2.13, 2.14]}, "widening_over_the_clean_boundary_A": 0.01, "grains'_slide_from_the_start_A": 0.56, "largest_change_in_a_distance_under_3.5_A_from_the_start_A": 0.39, "guest's_Bader_charge_e": -0.77}, "notes_on_the_results": {"doubts": ["From its start at the searched site the grains slid by 0.6 Å, and neighbours' distances changed by up to 0.4 Å. So the boundary has changed its form, and the added resistance includes that."]}}], "the_boundary": {"about": "In r²SCAN, for the clean boundary in the periodic bicrystal. A bond joins atoms within 3.05 Å. An atom is disturbed if its neighbours lie, as a root mean square, over a tenth of the shortest bond from their places in either grain.", "lattice_constants_A": [3.576, 3.576, 3.576], "energy_J_m2": 0.972, "excess_volume_A3_per_A2": 0.33, "repeat's_area_A2": 20.2, "the_boundary's_plane_is": "a mirror", "disturbed_atoms_per_nm2": 29.7, "net_bonds_missing_per_nm2": 14.8, "shortest_distances_A": {"bicrystal": {"Cu–Cu": 2.29}, "bulk": {"Cu–Cu": 2.53}}}, "structure_at_4.95_guests_per_nm2": {"guest's_place_among_the_atoms_between_counted_from_0": 13, "repeat_in_the_plane_A": [[3.5757, 0.0, 0.0], [0.0, 5.6536, 0.0]], "lower_crystal": {"fills_the_heights_below_A": 2.971, "vectors_A": [[-3.5757, 0.0, 0.0], [0.0, -5.6536, 0.0], [1.7878, -1.6961, 0.5654]], "atoms_A": [["Cu", 2.678, 4.838, 6.08]]}, "atoms_between_A": [["Cu", 0.891, 2.012, 3.248], ["Cu", 2.676, 0.316, 3.808], ["Cu", 0.893, 4.264, 4.385], ["Cu", 2.679, 2.571, 4.948], ["Cu", 0.887, 0.878, 5.501], ["Cu", 2.683, 4.845, 6.059], ["Cu", 0.89, 3.141, 6.642], ["Cu", 2.67, 1.442, 7.222], ["Cu", 0.892, 5.412, 7.761], ["Cu", 2.678, 3.715, 8.334], ["Cu", 0.909, 2.025, 8.849], ["Cu", 2.655, 0.247, 9.507], ["Cu", 0.903, 4.268, 9.948], ["F", 0.01, 1.729, 10.725], ["Cu", 2.692, 4.265, 11.511], ["Cu", 0.943, 0.249, 11.95], ["Cu", 2.688, 2.023, 12.614], ["Cu", 0.918, 3.712, 13.125], ["Cu", 2.706, 5.41, 13.695], ["Cu", 0.926, 1.438, 14.234], ["Cu", 2.707, 3.14, 14.82], ["Cu", 0.914, 4.84, 15.399], ["Cu", 2.711, 0.876, 15.957], ["Cu", 0.918, 2.57, 16.512], ["Cu", 2.704, 4.267, 17.083], ["Cu", 0.922, 0.315, 17.654], ["Cu", 2.707, 2.009, 18.211], ["Cu", 0.919, 3.705, 18.773], ["Cu", 2.709, 5.403, 19.343], ["Cu", 0.92, 1.451, 19.907]], "upper_crystal": {"fills_the_heights_above_A": 20.185, "vectors_A": [[3.5757, 0.0, 0.0], [0.0, 5.6536, 0.0], [-1.7878, 1.6961, 0.5654]], "atoms_A": [["Cu", 0.921, 0.319, 17.641]]}}, "run_times": ["r²SCAN relaxation between two leads, in our DFT code, 3 runs (54 to 108 atoms): 11 to 23 s each on one H200.", "r²SCAN relaxation of a bicrystal and its third vector, in our DFT code, 4 runs (80 to 160 atoms): 13 to 16 s each on one H200.", "r²SCAN relaxation between two leads, in our DFT code (216 atoms): 42 s on one H100.", "r²SCAN transmission in our DFT code, 4 runs (84 to 336 atoms): 107 to 5,231 s each on one H200.", "PBEsol transmission in our DFT code, 4 runs (84 to 336 atoms): 95 to 4,726 s each on one H200.", "transmission in our DFT code, with no result as it passed its time limit: 7,204 s on one H200.", "LAK transmission in our DFT code, in which at least one calculation stopped for want of memory: 245 s on 32 vCPUs (AMD EPYC).", "LAK transmission in our DFT code, 4 runs (84 to 336 atoms): 112 to 2,750 s each on one H200.", "r²SCAN relaxation of a bicrystal and its third vector, in our DFT code, 2 runs (40 atoms): 29 to 70 s each on 16 vCPUs (AMD EPYC)."]}